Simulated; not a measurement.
{"formula": "Y3ZnS2", "space_group": "Immm", "property": "relaxed structure and formation energy", "method": {"name": "r²SCAN", "program": "dft", "known_error": "On compounds other than oxides and halides in our tests, it missed measured formation enthalpies by 0.06 eV per atom and volumes by 1.6% on average. Its competing phases and elements may have used any of our builds. Put on one zero, their energies agreed within 0.13 meV per atom in nine of ten, but about one magnetic run in fifty ended in another state."}, "notes": ["A learned potential took the relaxation's first steps, and DFT finished it. No distortion of lower symmetry was looked for, except any that an order of spins or orbitals brings, so the crystal may be unstable against one.", "The hull is built from a list of measured and predicted phases of these elements, in the same method. Most of those were relaxed by a learned potential and then loosely by DFT, which in a few left the potential's cell as it was.", "In our tests the cohesive energies of 22 transition metals missed by 0.4 eV per atom on average, and a compound carries its elements' errors in proportion.", "The states at the Fermi level are averaged over about 0.1 eV.", "A label such as Y1 counts that element's sites, in the structure's order.", "The formation energy is relative to hcp Y (ferromagnetic in r²SCAN, unlike the real metal; the moments lower that metal by about 40 meV per Y atom), hcp Zn and orthorhombic S₈.", "Our list of phases has no other structure of this formula, so none was compared."], "values": {"formation_energy_eV_per_atom": -1.624, "energy_above_hull_meV_per_atom": 30, "cohesive_energy_eV_per_atom": 4.91, "band_gap_eV": 0.0, "states_at_fermi_level_per_eV_per_atom": 0.43, "unenhanced_sommerfeld_coefficient_mJ_per_K2_per_mol_of_atoms": 1.01, "density_g_per_cm3": 4.9, "volume_Å3_per_atom": 22.38, "magnetic_order": "none", "dimensions_of_bonding": 3, "is_polar": false, "nearest_neighbours_Å": {"Y–S": 2.76, "Y–Zn": 2.82}, "neighbours": {"Y1": "4 S at 2.81 Å and 2 Zn at 2.82 Å", "Y2": "4 S (2 at 2.76 and 2 at 2.83 Å) and 2 Zn at 2.87 Å [YS₄, with angles of 89, 91 and 177°]", "Zn": "6 Y (2 at 2.82 and 4 at 2.87 Å) [octahedron, angles 85 to 95°]", "S": "6 Y (2 at 2.76, 2 at 2.81 and 2 at 2.83 Å) [SY₆ octahedron]"}, "shortest_distances_of_other_pairs_Å": {"Y–Y": 3.88, "Zn–Zn": 3.88}, "lowest_mixture_of_other_formulas": [{"formula": "Y5ZnS4", "space_group": "I4/m", "share_of_atoms": 0.556, "formation_energy_eV_per_atom": -1.904, "structure_is_from": "Alexandria"}, {"formula": "Y2ZnS", "space_group": "Cmcm", "share_of_atoms": 0.444, "formation_energy_eV_per_atom": -1.341, "structure_is_from": "Alexandria"}], "energy_above_that_mixture_meV_per_atom": 30}, "structure": {"cell": {"a": 3.884, "b": 5.649, "c": 12.241}, "sites": [["Y", "2a", 0, 0, 0], ["Y", "4i", 0, 0, 0.3269], ["Zn", "2d", 0.5, 0, 0.5], ["S", "4j", 0.5, 0, 0.1661]], "relaxed_in": "r²SCAN", "before_relaxation": {"source": "a calculated one from the Alexandria database", "space_group": "Immm", "cell": {"a": 3.886, "b": 5.664, "c": 12.274}, "sites": [["Y", "2a", 0, 0, 0], ["Y", "4i", 0, 0, 0.3245], ["Zn", "2d", 0.5, 0, 0.5], ["S", "4j", 0.5, 0, 0.165]]}}, "notes_on_the_results": {"notes": ["Through its 4 S, Y1 shares edges with 4 Y, and corners with 12 Y (Y–S–Y 91 to 179°). Through its 4 S, Y2 shares edges with 5 Y, and corners with 10 Y (Y–S–Y 89 to 179°). That count leaves out Zn.", "The relaxed crystal is itself among the listed phases, one from Alexandria.", "No lower state came from starting with parallel spins."]}, "run_times": {"relaxation_and_ground_state": ["The learned potential PET-MAD, first guess at the structure, which DFT may not use (6 atoms): 12 s on 4 vCPUs (Intel Xeon).", "r²SCAN single point, 5 runs (6 atoms): from 4 s (243 k-points, light settings) to 15 s (243 k-points, spin-polarised, light settings) on 4 vCPUs (Intel Xeon), summing to 40 s.", "r²SCAN relaxation (6 atoms, 320 k-points, 5 steps): 20 s on 4 vCPUs (Intel Xeon Platinum 8488C).", "r²SCAN single point with band energies (6 atoms, 320 k-points, bands at 249 k-points): 13 s on 4 vCPUs (AMD EPYC 9R45).", "Together these used 5.7 vCPU-minutes."]}}